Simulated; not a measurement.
{"material": "amorphous C₅₇Si₂₇H₁₆ at 2.452 g/cm³", "nominal_atomic_percent": {"C": 57.0, "H": 16.0, "Si": 27.0}, "how_its_cells_were_made": "Learned potentials (NEPs) cooled 6 melts of about 112 atoms (starting temperature 3800 to 4000 K) at 8.3 to 33 K/ps, at the stated density. Of several coolings of each, the amorphous one of lowest energy was annealed by the learned potential PET-MAD. The amorphous ones were 4 from NEP89 and 2 from the NEP fitted to PBEsol. VASP, in r²SCAN+rVV10 without spin, then relaxed each glass's atoms at 0 K. Springs hindered gas molecules from forming while it was hot. The density is an input. So fast a quench leaves far more dangling bonds than a real film has, and the composition may really crystallise or unmix.", "cell": "Number 6 of 6. One cell's values scatter about the glass's.", "atoms_in_the_cell": {"C": 64, "H": 18, "Si": 30}, "structure": {"method": "A learned potential's quench, last relaxed in r²SCAN+rVV10 by our DFT code.", "cubic_cell_side_angstrom": 10.334, "positions_angstrom": {"C": [[3.52, 3.18, 9.54], [3.67, 6.75, 5.21], [4.3, 4.45, 3.04], [1.58, 8.08, 9.91], [3.11, 5.27, 0.49], [2.33, 4.41, 6.04], [1.53, 2.0, 8.81], [7.17, 7.88, 4.57], [1.57, 5.47, 5.23], [4.44, 9.18, 0.48], [6.71, 3.05, 5.84], [7.44, 1.53, 8.84], [5.27, 3.41, 5.93], [9.14, 6.39, 8.74], [2.57, 6.27, 4.28], [6.02, 7.27, 6.68], [5.59, 5.09, 2.6], [4.85, 6.84, 7.38], [3.45, 4.85, 6.7], [2.24, 0.8, 8.69], [1.69, 0.06, 1.34], [6.9, 4.71, 2.94], [4.67, 7.56, 4.69], [0.17, 4.94, 4.71], [1.77, 5.1, 0.29], [9.78, 9.72, 7.97], [4.86, 5.2, 9.14], [2.53, 8.96, 7.15], [5.63, 4.39, 8.15], [9.25, 5.17, 8.09], [3.73, 6.24, 1.51], [7.85, 9.31, 0.3], [8.22, 6.94, 4.95], [9.17, 1.47, 5.75], [9.83, 4.44, 5.95], [9.42, 0.56, 2.82], [1.9, 2.99, 6.01], [9.01, 5.26, 6.69], [8.05, 7.24, 8.35], [3.7, 0.95, 8.63], [4.73, 4.09, 6.96], [6.79, 9.82, 2.72], [4.31, 2.13, 9.11], [5.28, 6.15, 1.74], [3.86, 9.38, 7.14], [3.13, 5.55, 2.96], [8.04, 5.52, 2.44], [7.56, 8.87, 3.64], [3.97, 4.54, 9.91], [8.21, 6.36, 6.2], [1.62, 2.56, 2.92], [5.93, 7.6, 5.29], [3.87, 6.25, 6.52], [1.38, 4.37, 9.4], [0.6, 5.68, 0.95], [8.94, 3.48, 0.26], [2.16, 3.13, 9.3], [6.34, 7.03, 1.41], [4.53, 0.01, 7.92], [4.37, 8.29, 3.48], [7.35, 6.97, 7.18], [4.82, 6.68, 8.92], [0.14, 2.29, 8.28], [7.68, 6.7, 1.72]], "H": [[7.37, 3.67, 6.45], [2.3, 8.16, 6.45], [9.68, 0.78, 10.22], [6.54, 4.91, 7.84], [5.75, 7.14, 9.28], [4.45, 8.93, 6.36], [2.2, 2.89, 2.06], [1.65, 5.01, 8.53], [4.06, 1.49, 1.24], [0.9, 6.25, 1.82], [4.54, 9.7, 9.85], [1.3, 6.26, 5.96], [1.41, 0.6, 0.44], [5.24, 8.35, 2.87], [3.55, 7.86, 2.91], [4.03, 3.8, 2.17], [2.46, 2.44, 6.78], [2.26, 5.0, 2.61]], "Si": [[9.01, 1.96, 3.96], [3.54, 0.13, 1.55], [9.92, 10.1, 6.06], [8.07, 9.02, 8.77], [1.03, 8.69, 1.32], [6.45, 0.15, 7.89], [1.73, 10.19, 4.84], [1.39, 9.45, 8.49], [0.03, 6.96, 10.01], [6.99, 3.1, 3.93], [6.18, 8.86, 1.1], [7.54, 2.33, 0.34], [8.03, 0.39, 1.58], [9.95, 3.83, 9.15], [3.49, 7.58, 10.31], [6.05, 2.76, 9.04], [2.47, 2.07, 4.5], [8.95, 8.03, 1.13], [7.27, 1.25, 6.0], [0.17, 3.58, 3.38], [0.92, 0.84, 2.78], [9.54, 4.5, 1.54], [9.49, 6.27, 3.79], [6.01, 0.62, 4.02], [9.27, 1.04, 8.8], [4.52, 3.05, 4.29], [9.39, 9.28, 3.85], [1.01, 7.78, 3.48], [3.84, 10.05, 3.85], [0.05, 2.73, 6.49]]}}, "density": {"method": "It's an input.", "g_per_cm3": 2.45}, "pressure": {"method": "The static pressure at that density, in r²SCAN+rVV10 by our DFT code.", "known_error": "It was within 1.5 GPa of VASP's in 19 films. It depends on the quench, and isn't a prediction of a deposited film's stress.", "gpa": 1.8}, "thermal_conductivity": {"method": "Calculated by the harmonic theory of Allen and Feldman, in r²SCAN+rVV10 without spin, by our plane-wave PAW DFT code. That relaxed the cell's atoms again at its volume, to 0.003 eV/Å, and found its force constants by perturbation theory, at 500 eV and the k-point (¼, ¼, ¼). They were interpolated to 4×4×4 wavevectors. The long-ranged forces of the Born charges are left out in this cell, where the filled and empty levels at that k-point, which may be a defect's, lie within 0.5 eV, and the levels there are smeared by 0.05 eV. A mode's diffusivity sums its couplings to the others by the heat flux, and we gave that sum's delta function a Gaussian's standard deviation of 2 meV, which is four spacings of the lower half of the modes. The modes have Bose–Einstein statistics, and the structure is frozen at every temperature. Anharmonicity, the long free paths of sound waves, any electrons' heat and a film's interfaces are left out.", "known_error": "It failed its check, and can read far too low. For 17 films of silicon nitride, silicon and carbon at room temperature, it gave a median 0.7 of the measured value, and 0.4 to 1.0 for eight in ten. It told them apart no better than one constant does. Hydrogenated silicon came out at a third of the measured value, and a bulk diamond-like carbon at under a tenth. Three carbon films read 0.8 to 1.5 at room temperature, and 0.4 to 0.9 at 100 K.", "cautions": ["Some of these results are doubtful; see the notes after them."], "at_300_k_w_per_m_k": 0.974, "along_x_y_and_z_at_300_k_w_per_m_k": [1.22, 0.858, 0.843], "by_temperature_w_per_m_k": {"100 K": 0.409, "150 K": 0.625, "200 K": 0.782, "250 K": 0.894, "300 K": 0.974, "400 K": 1.08, "500 K": 1.14, "600 K": 1.17}, "notes_on_the_results": {"cautions": ["In this cell, halving or doubling the Gaussian changes the value at 100 K by 18%."]}}, "run_times": ["r²SCAN+rVV10 relaxation, perturbation theory and Allen–Feldman sums in our DFT code (112 atoms): 327 s on 16 vCPUs (AMD EPYC)."]}